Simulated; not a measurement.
{"material": "amorphous Ba₂In₂O₅ on 4H-SiC", "family": "amorphous insulators on GaN and silicon carbide", "design": {"channel": "4H-SiC", "host": "In", "guest": "Ba", "share": 0.5, "nitrogen": 0}, "what": "one periodic stack of amorphous Ba₂In₂O₅ and 4H-SiC(0001), with two interfaces", "formula": "Ba22In22C120H24O67Si120", "method": "Quenched from the melt with the learned potential PET-MAD, and partly relaxed in r²SCAN with the channel's inner planes held. The barriers use this stack's line-up, HSE06 edges for the channel, and dielectric-dependent PBE0 edges for the vibrating glass. The channel is two mirrored halves, whose backs are capped with hydrogen and face each other across a gap.", "check_against_measurements": {"summary": "Barriers for holes were compared with 18 photoemission values from three groups, mostly of simple oxides on GaN. A change of insulator within one group's values was 0.63 eV off, against 1.03 eV for predicting no change, but among the metal oxides alone it was hardly better than predicting no change. Barriers for electrons failed the same check (1.6 eV off, no better than no change), and oxynitrides, the interface's own dipole and the other properties are unchecked.", "properties": {"barrier for holes": {"bar": "missed, with an error in a change of 0.63 eV, where 0.5 was allowed and predicting no change gives 1.03", "least_change_taken_as_resolved": "0.65 eV"}}, "failed": {"barrier for electrons": "an error in a change of 1.63 eV, against a bar of 0.50 and 1.60 for predicting no change"}}, "caveats": ["The hybrid's gaps of these glasses can miss those of real films by about 2 eV either way. Silica's is 9.9 eV against a measured 8.9 (Afanas'ev and Stesmans, 2000), and MgO's barriers on GaN are 2.3 eV for holes and 0.1 for electrons, against a measured 1.2 and 2.8 (Supardan and colleagues, 2019)."], "caution": "Some of these results are doubtful; see the notes after them.", "quench_ps": 13.8, "barriers_ev": {"electrons": -0.978, "holes": 1.633}, "r2scan_gap_at_one_k_point_ev": 1.473, "largest_force_left_ev_angstrom": 0.683, "structure_from_learned_potential": {"lattice_angstrom": [[9.228, 5.328, 0.0], [-9.228, 5.328, 0.0], [0.0, 0.0, 50.434]], "sites_fractional": [["Si", 0.0003, 0.5027, 0.5424], ["Si", 0.165, 0.8319, 0.5435], ["Si", 0.9997, 0.9981, 0.5428], ["Si", 0.1673, 0.3351, 0.5437], ["Si", 0.3332, 0.6688, 0.543], ["Si", 0.3344, 0.1644, 0.5432], ["Si", 0.5004, 0.5032, 0.5431], ["Si", 0.6699, 0.8358, 0.5439], ["Si", 0.5056, 0.0023, 0.5438], ["Si", 0.6697, 0.3333, 0.5443], ["Si", 0.8328, 0.6659, 0.5442], ["Si", 0.8394, 0.1683, 0.5446], ["C", 0.1677, 0.6683, 0.5305], ["C", 0.335, 0.9992, 0.5314], ["C", 0.1683, 0.1676, 0.5317], ["C", 0.3334, 0.501, 0.531], ["C", 0.5022, 0.8343, 0.5314], ["C", 0.5009, 0.3339, 0.532], ["C", 0.6677, 0.6677, 0.5312], ["C", 0.835, 0.0003, 0.5309], ["C", 0.6707, 0.1684, 0.5315], ["C", 0.8324, 0.5003, 0.5311], ["C", 0.9991, 0.8316, 0.5309], ["C", 0.003, 0.336, 0.531], ["Si", 0.1669, 0.6671, 0.4933], ["Si", 0.3336, 0.9997, 0.4937], ["Si", 0.1668, 0.1669, 0.4936], ["Si", 0.333, 0.5001, 0.4935], ["Si", 0.5005, 0.8337, 0.4937], ["Si", 0.5003, 0.3333, 0.4938], ["Si", 0.667, 0.6671, 0.4936], ["Si", 0.8332, 0.9999, 0.4936], ["Si", 0.6676, 0.1671, 0.4939], ["Si", 0.8329, 0.4999, 0.4936], ["Si", 0.9994, 0.8326, 0.4935], ["Si", 0.0004, 0.3336, 0.4936], ["C", 0.1667, 0.5, 0.4811], ["C", 0.3333, 0.8333, 0.4811], ["C", 0.1667, 1.0, 0.4811], ["C", 0.3333, 0.3333, 0.4811], ["C", 0.5, 0.6667, 0.4811], ["C", 0.5, 0.1667, 0.4811], ["C", 0.6667, 0.5, 0.4811], ["C", 0.8333, 0.8333, 0.4811], ["C", 0.6667, 1.0, 0.4811], ["C", 0.8333, 0.3333, 0.4811], ["C", 0.0, 0.6667, 0.4811], ["C", 0.0, 0.1667, 0.4811], ["Si", 0.1667, 0.5, 0.4435], ["Si", 0.3333, 0.8333, 0.4435], ["Si", 0.1667, 1.0, 0.4435], ["Si", 0.3333, 0.3333, 0.4435], ["Si", 0.5, 0.6667, 0.4435], ["Si", 0.5, 0.1667, 0.4435], ["Si", 0.6667, 0.5, 0.4435], ["Si", 0.8333, 0.8333, 0.4435], ["Si", 0.6667, 1.0, 0.4435], ["Si", 0.8333, 0.3333, 0.4435], ["Si", 0.0, 0.6667, 0.4435], ["Si", 0.0, 0.1667, 0.4435], ["C", 0.1667, 0.6667, 0.431], ["C", 0.3333, 0.0, 0.431], ["C", 0.1667, 0.1667, 0.431], ["C", 0.3333, 0.5, 0.431], ["C", 0.5, 0.8333, 0.431], ["C", 0.5, 0.3333, 0.431], ["C", 0.6667, 0.6667, 0.431], ["C", 0.8333, 0.0, 0.431], ["C", 0.6667, 0.1667, 0.431], ["C", 0.8333, 0.5, 0.431], ["C", 0.0, 0.8333, 0.431], ["C", 0.0, 0.3333, 0.431], ["Si", 0.1667, 0.6667, 0.3936], ["Si", 0.3333, 0.0, 0.3936], ["Si", 0.1667, 0.1667, 0.3936], ["Si", 0.3333, 0.5, 0.3936], ["Si", 0.5, 0.8333, 0.3936], ["Si", 0.5, 0.3333, 0.3936], ["Si", 0.6667, 0.6667, 0.3936], ["Si", 0.8333, 0.0, 0.3936], ["Si", 0.6667, 0.1667, 0.3936], ["Si", 0.8333, 0.5, 0.3936], ["Si", 0.0, 0.8333, 0.3936], ["Si", 0.0, 0.3333, 0.3936], ["C", 1.0, 0.5, 0.3812], ["C", 0.1667, 0.8333, 0.3812], ["C", 0.0, 0.0, 0.3812], ["C", 0.1667, 0.3333, 0.3812], ["C", 0.3333, 0.6667, 0.3812], ["C", 0.3333, 0.1667, 0.3812], ["C", 0.5, 0.5, 0.3812], ["C", 0.6667, 0.8333, 0.3812], ["C", 0.5, 1.0, 0.3812], ["C", 0.6667, 0.3333, 0.3812], ["C", 0.8333, 0.6667, 0.3812], ["C", 0.8333, 0.1667, 0.3812], ["Si", 1.0, 0.5, 0.3437], ["Si", 0.1667, 0.8333, 0.3437], ["Si", 0.0, 0.0, 0.3437], ["Si", 0.1667, 0.3333, 0.3437], ["Si", 0.3333, 0.6667, 0.3437], ["Si", 0.3333, 0.1667, 0.3437], ["Si", 0.5, 0.5, 0.3437], ["Si", 0.6667, 0.8333, 0.3437], ["Si", 0.5, 1.0, 0.3437], ["Si", 0.6667, 0.3333, 0.3437], ["Si", 0.8333, 0.6667, 0.3437], ["Si", 0.8333, 0.1667, 0.3437], ["C", 0.1667, 0.6667, 0.3312], ["C", 0.3333, 0.0, 0.3312], ["C", 0.1667, 0.1667, 0.3312], ["C", 0.3333, 0.5, 0.3312], ["C", 0.5, 0.8333, 0.3312], ["C", 0.5, 0.3333, 0.3312], ["C", 0.6667, 0.6667, 0.3312], ["C", 0.8333, 0.0, 0.3312], ["C", 0.6667, 0.1667, 0.3312], ["C", 0.8333, 0.5, 0.3312], ["C", 0.0, 0.8333, 0.3312], ["C", 0.0, 0.3333, 0.3312], ["H", 0.1667, 0.6667, 0.31], ["H", 0.3333, 0.0, 0.31], ["H", 0.1667, 0.1667, 0.31], ["H", 0.3333, 0.5, 0.31], ["H", 0.5, 0.8333, 0.31], ["H", 0.5, 0.3333, 0.31], ["H", 0.6667, 0.6667, 0.31], ["H", 0.8333, 0.0, 0.31], ["H", 0.6667, 0.1667, 0.31], ["H", 0.8333, 0.5, 0.31], ["H", 0.0, 0.8333, 0.31], ["H", 0.0, 0.3333, 0.31], ["Si", 0.9999, 0.5003, 0.9998], ["Si", 0.1669, 0.8373, 0.0005], ["Si", 0.0, 0.0018, 0.0004], ["Si", 0.1674, 0.3337, 0.0018], ["Si", 0.3304, 0.6666, 0.9999], ["Si", 0.3344, 0.1694, 0.9985], ["Si", 0.5005, 0.5019, 0.9988], ["Si", 0.671, 0.8358, 0.9978], ["Si", 0.4963, 0.0005, 0.9981], ["Si", 0.6711, 0.3326, 0.9979], ["Si", 0.833, 0.6648, 0.999], ["Si", 0.8325, 0.1679, 0.9987], ["C", 0.1652, 0.6684, 0.0128], ["C", 0.3328, 0.0027, 0.0126], ["C", 0.1679, 0.1665, 0.0132], ["C", 0.3335, 0.5013, 0.0128], ["C", 0.5009, 0.8337, 0.0113], ["C", 0.5025, 0.3347, 0.0114], ["C", 0.6676, 0.6682, 0.012], ["C", 0.8337, 0.0023, 0.0123], ["C", 0.666, 0.1651, 0.0119], ["C", 0.8342, 0.5, 0.0124], ["C", 0.9986, 0.8342, 0.0125], ["C", 0.9987, 0.3341, 0.0129], ["Si", 0.1663, 0.667, 0.0498], ["Si", 0.3337, 0.001, 0.0495], ["Si", 0.1672, 0.1666, 0.05], ["Si", 0.3335, 0.5002, 0.0498], ["Si", 0.5007, 0.8337, 0.0489], ["Si", 0.5008, 0.3335, 0.0489], ["Si", 0.6668, 0.667, 0.0491], ["Si", 0.8328, 0.0002, 0.0494], ["Si", 0.6665, 0.1662, 0.0491], ["Si", 0.8331, 0.4997, 0.0494], ["Si", 0.9995, 0.8334, 0.0497], ["Si", 0.9995, 0.3332, 0.0498], ["C", 0.1667, 0.5, 0.0623], ["C", 0.3333, 0.8333, 0.0623], ["C", 0.1667, 1.0, 0.0623], ["C", 0.3333, 0.3333, 0.0623], ["C", 0.5, 0.6667, 0.0623], ["C", 0.5, 0.1667, 0.0623], ["C", 0.6667, 0.5, 0.0623], ["C", 0.8333, 0.8333, 0.0623], ["C", 0.6667, 1.0, 0.0623], ["C", 0.8333, 0.3333, 0.0623], ["C", 0.0, 0.6667, 0.0623], ["C", 0.0, 0.1667, 0.0623], ["Si", 0.1667, 0.5, 0.0998], ["Si", 0.3333, 0.8333, 0.0998], ["Si", 0.1667, 1.0, 0.0998], ["Si", 0.3333, 0.3333, 0.0998], ["Si", 0.5, 0.6667, 0.0998], ["Si", 0.5, 0.1667, 0.0998], ["Si", 0.6667, 0.5, 0.0998], ["Si", 0.8333, 0.8333, 0.0998], ["Si", 0.6667, 1.0, 0.0998], ["Si", 0.8333, 0.3333, 0.0998], ["Si", 0.0, 0.6667, 0.0998], ["Si", 0.0, 0.1667, 0.0998], ["C", 0.1667, 0.6667, 0.1124], ["C", 0.3333, 0.0, 0.1124], ["C", 0.1667, 0.1667, 0.1124], ["C", 0.3333, 0.5, 0.1124], ["C", 0.5, 0.8333, 0.1124], ["C", 0.5, 0.3333, 0.1124], ["C", 0.6667, 0.6667, 0.1124], ["C", 0.8333, 0.0, 0.1124], ["C", 0.6667, 0.1667, 0.1124], ["C", 0.8333, 0.5, 0.1124], ["C", 0.0, 0.8333, 0.1124], ["C", 0.0, 0.3333, 0.1124], ["Si", 0.1667, 0.6667, 0.1498], ["Si", 0.3333, 0.0, 0.1498], ["Si", 0.1667, 0.1667, 0.1498], ["Si", 0.3333, 0.5, 0.1498], ["Si", 0.5, 0.8333, 0.1498], ["Si", 0.5, 0.3333, 0.1498], ["Si", 0.6667, 0.6667, 0.1498], ["Si", 0.8333, 0.0, 0.1498], ["Si", 0.6667, 0.1667, 0.1498], ["Si", 0.8333, 0.5, 0.1498], ["Si", 0.0, 0.8333, 0.1498], ["Si", 0.0, 0.3333, 0.1498], ["C", 1.0, 0.5, 0.1621], ["C", 0.1667, 0.8333, 0.1621], ["C", 0.0, 0.0, 0.1621], ["C", 0.1667, 0.3333, 0.1621], ["C", 0.3333, 0.6667, 0.1621], ["C", 0.3333, 0.1667, 0.1621], ["C", 0.5, 0.5, 0.1621], ["C", 0.6667, 0.8333, 0.1621], ["C", 0.5, 1.0, 0.1621], ["C", 0.6667, 0.3333, 0.1621], ["C", 0.8333, 0.6667, 0.1621], ["C", 0.8333, 0.1667, 0.1621], ["Si", 1.0, 0.5, 0.1997], ["Si", 0.1667, 0.8333, 0.1997], ["Si", 0.0, 0.0, 0.1997], ["Si", 0.1667, 0.3333, 0.1997], ["Si", 0.3333, 0.6667, 0.1997], ["Si", 0.3333, 0.1667, 0.1997], ["Si", 0.5, 0.5, 0.1997], ["Si", 0.6667, 0.8333, 0.1997], ["Si", 0.5, 1.0, 0.1997], ["Si", 0.6667, 0.3333, 0.1997], ["Si", 0.8333, 0.6667, 0.1997], ["Si", 0.8333, 0.1667, 0.1997], ["C", 0.1667, 0.6667, 0.2122], ["C", 0.3333, 0.0, 0.2122], ["C", 0.1667, 0.1667, 0.2122], ["C", 0.3333, 0.5, 0.2122], ["C", 0.5, 0.8333, 0.2122], ["C", 0.5, 0.3333, 0.2122], ["C", 0.6667, 0.6667, 0.2122], ["C", 0.8333, 0.0, 0.2122], ["C", 0.6667, 0.1667, 0.2122], ["C", 0.8333, 0.5, 0.2122], ["C", 0.0, 0.8333, 0.2122], ["C", 0.0, 0.3333, 0.2122], ["H", 0.1667, 0.6667, 0.2334], ["H", 0.3333, 0.0, 0.2334], ["H", 0.1667, 0.1667, 0.2334], ["H", 0.3333, 0.5, 0.2334], ["H", 0.5, 0.8333, 0.2334], ["H", 0.5, 0.3333, 0.2334], ["H", 0.6667, 0.6667, 0.2334], ["H", 0.8333, 0.0, 0.2334], ["H", 0.6667, 0.1667, 0.2334], ["H", 0.8333, 0.5, 0.2334], ["H", 0.0, 0.8333, 0.2334], ["H", 0.0, 0.3333, 0.2334], ["O", 0.8295, 0.214, 0.7938], ["O", 0.3362, 0.8424, 0.9206], ["O", 0.3491, 0.611, 0.8846], ["Ba", 0.6378, 0.1104, 0.7402], ["In", 0.3299, 0.963, 0.5974], ["In", 0.4971, 0.6776, 0.6006], ["O", 0.728, 0.1787, 0.6704], ["O", 0.1448, 0.3825, 0.8254], ["Ba", 0.486, 0.6757, 0.9336], ["Ba", 0.3033, 0.7524, 0.6663], ["In", 0.8537, 0.842, 0.6033], ["O", 0.7917, 0.7553, 0.7398], ["O", 0.3131, 0.6552, 0.9681], ["O", 0.3912, 0.9784, 0.6349], ["O", 0.4961, 0.5085, 0.576], ["O", 0.4519, 0.4048, 0.8612], ["O", 0.1154, 0.1734, 0.7749], ["O", 0.3283, 0.6659, 0.5757], ["O", 0.0709, 0.4071, 0.6909], ["Ba", 0.5019, 0.2178, 0.664], ["Ba", 0.15, 0.6294, 0.8152], ["O", 0.2224, 0.8185, 0.8514], ["O", 0.6708, 0.3373, 0.5771], ["Ba", 0.929, 0.1132, 0.6773], ["Ba", 0.2607, 0.0165, 0.7967], ["Ba", 0.7247, 0.1662, 0.6141], ["O", 0.9348, 0.7337, 0.6298], ["O", 0.49, 0.5057, 0.9674], ["O", 0.6239, 0.7098, 0.8164], ["O", 0.8494, 0.1796, 0.9665], ["O", 0.8643, 0.0728, 0.7264], ["In", 0.9044, 0.3863, 0.9319], ["Ba", 0.1877, 0.3408, 0.8758], ["In", 0.3516, 0.8065, 0.8799], ["Ba", 0.9698, 0.6704, 0.7266], ["O", 0.0014, 0.5147, 0.5747], ["O", 0.5644, 0.9459, 0.8688], ["O", 0.4637, 0.1807, 0.7151], ["In", 0.8771, 0.5444, 0.6064], ["In", 0.0758, 0.2363, 0.9557], ["Ba", 0.612, 0.98, 0.8173], ["In", 0.8634, 0.3785, 0.688], ["O", 0.6878, 0.8434, 0.9657], ["O", 0.158, 0.8287, 0.5759], ["O", 0.8466, 0.8347, 0.6765], ["O", 0.1262, 0.608, 0.7619], ["O", 0.9838, 0.0251, 0.8348], ["In", 0.1455, 0.4942, 0.6002], ["In", 0.8792, 0.8306, 0.942], ["O", 0.1941, 0.1035, 0.6799], ["O", 0.0324, 0.2908, 0.9202], ["Ba", 0.6367, 0.8006, 0.7067], ["O", 0.7737, 0.508, 0.6844], ["O", 0.0728, 0.9187, 0.9202], ["O", 0.4181, 0.1451, 0.9103], ["O", 0.8374, 0.6619, 0.9672], ["In", 0.6476, 0.7028, 0.773], ["In", 0.9971, 0.1836, 0.8075], ["O", 0.0114, 0.5003, 0.9675], ["Ba", 0.5743, 0.3946, 0.9316], ["O", 0.6735, 0.834, 0.5765], ["O", 0.9707, 0.4347, 0.6257], ["O", 0.6645, 0.7368, 0.6268], ["In", 0.05, 0.9058, 0.659], ["In", 0.2794, 0.0107, 0.938], ["Ba", 0.9926, 0.7498, 0.8817], ["O", 0.6016, 0.4889, 0.7748], ["O", 0.4992, 0.2052, 0.8139], ["O", 0.9163, 0.6685, 0.8222], ["In", 0.5127, 0.3575, 0.5991], ["In", 0.2622, 0.0017, 0.711], ["In", 0.1676, 0.6846, 0.944], ["O", 0.3344, 0.1581, 0.5769], ["O", 0.8209, 0.9193, 0.7845], ["O", 0.8161, 0.3697, 0.7304], ["Ba", 0.5783, 0.443, 0.7253], ["O", 0.165, 0.8409, 0.9683], ["O", 0.8551, 0.1707, 0.576], ["O", 0.3258, 0.1742, 0.9666], ["O", 0.3996, 0.885, 0.7853], ["O", 0.0282, 0.5875, 0.9136], ["O", 0.3913, 0.8701, 0.7162], ["O", 0.3366, 0.2748, 0.6244], ["O", 0.4814, 1.0, 0.9667], ["Ba", 0.7497, 0.4055, 0.7985], ["O", 0.1355, 0.8165, 0.6855], ["O", 0.5264, 0.5541, 0.6803], ["O", 0.4759, 0.671, 0.7488], ["O", 0.0021, 0.0309, 0.6285], ["Ba", 0.0496, 0.3522, 0.7451], ["O", 0.7348, 0.3057, 0.9068], ["In", 0.1537, 0.1628, 0.6004], ["Ba", 0.5933, 0.6783, 0.8675], ["Ba", 0.2814, 0.394, 0.664], ["In", 0.7214, 0.6264, 0.6571], ["O", 0.004, 0.0124, 0.968], ["Ba", 0.4039, 0.4041, 0.812], ["In", 0.8616, 0.8244, 0.8176], ["O", 0.8304, 0.6654, 0.5769], ["O", 0.5115, 0.0065, 0.5763], ["O", 0.0047, 0.9958, 0.5753], ["O", 0.6897, 0.3323, 0.9665], ["O", 0.3189, 0.5841, 0.6268], ["O", 0.1707, 0.3369, 0.5771], ["Ba", 0.5368, 0.2174, 0.8675], ["Ba", 0.6316, 0.056, 0.9261], ["O", 0.1322, 0.9411, 0.7446], ["In", 0.3363, 0.7547, 0.752], ["In", 0.96, 0.9846, 0.7509], ["O", 0.7382, 0.7248, 0.9109], ["O", 0.6733, 0.4398, 0.628]]}, "structure_after_r2scan": {"lattice_angstrom": [[9.228, 5.328, 0.0], [-9.228, 5.328, 0.0], [0.0, 0.0, 50.434]], "sites_fractional": [["Si", 0.9994, 0.5005, 0.5421], ["Si", 0.1632, 0.8293, 0.5433], ["Si", 0.9989, 0.9963, 0.5427], ["Si", 0.1667, 0.3328, 0.5435], ["Si", 0.3325, 0.6673, 0.5429], ["Si", 0.3333, 0.1622, 0.5432], ["Si", 0.4996, 0.5009, 0.5431], ["Si", 0.6686, 0.8339, 0.544], ["Si", 0.5046, 0.0009, 0.544], ["Si", 0.6695, 0.3323, 0.5441], ["Si", 0.8321, 0.6645, 0.5438], ["Si", 0.839, 0.167, 0.5444], ["C", 0.1669, 0.6663, 0.5304], ["C", 0.3341, 0.9973, 0.5314], ["C", 0.1675, 0.1657, 0.5316], ["C", 0.3329, 0.4996, 0.5311], ["C", 0.5014, 0.8332, 0.5315], ["C", 0.5003, 0.3321, 0.532], ["C", 0.6666, 0.6662, 0.5312], ["C", 0.8339, 0.9988, 0.531], ["C", 0.67, 0.1669, 0.5316], ["C", 0.8321, 0.499, 0.5309], ["C", 0.9982, 0.8303, 0.5307], ["C", 0.0024, 0.3342, 0.5308], ["Si", 0.1668, 0.6667, 0.4933], ["Si", 0.3336, 0.9993, 0.4937], ["Si", 0.1667, 0.1666, 0.4936], ["Si", 0.3329, 0.5, 0.4935], ["Si", 0.5005, 0.8335, 0.4938], ["Si", 0.5002, 0.333, 0.4938], ["Si", 0.6669, 0.6669, 0.4937], ["Si", 0.833, 0.9995, 0.4937], ["Si", 0.6675, 0.1667, 0.4939], ["Si", 0.8328, 0.4998, 0.4935], ["Si", 0.9992, 0.8323, 0.4934], ["Si", 0.0004, 0.3334, 0.4935], ["C", 0.1667, 0.5, 0.4811], ["C", 0.3333, 0.8333, 0.4811], ["C", 0.1667, 1.0, 0.4811], ["C", 0.3333, 0.3333, 0.4811], ["C", 0.5, 0.6667, 0.4811], ["C", 0.5, 0.1667, 0.4811], ["C", 0.6667, 0.5, 0.4811], ["C", 0.8333, 0.8333, 0.4811], ["C", 0.6667, 1.0, 0.4811], ["C", 0.8333, 0.3333, 0.4811], ["C", 0.0, 0.6667, 0.4811], ["C", 0.0, 0.1667, 0.4811], ["Si", 0.1667, 0.5, 0.4435], ["Si", 0.3333, 0.8333, 0.4435], ["Si", 0.1667, 1.0, 0.4435], ["Si", 0.3333, 0.3333, 0.4435], ["Si", 0.5, 0.6667, 0.4435], ["Si", 0.5, 0.1667, 0.4435], ["Si", 0.6667, 0.5, 0.4435], ["Si", 0.8333, 0.8333, 0.4435], ["Si", 0.6667, 1.0, 0.4435], ["Si", 0.8333, 0.3333, 0.4435], ["Si", 0.0, 0.6667, 0.4435], ["Si", 0.0, 0.1667, 0.4435], ["C", 0.1667, 0.6667, 0.431], ["C", 0.3333, 0.0, 0.431], ["C", 0.1667, 0.1667, 0.431], ["C", 0.3333, 0.5, 0.431], ["C", 0.5, 0.8333, 0.431], ["C", 0.5, 0.3333, 0.431], ["C", 0.6667, 0.6667, 0.431], ["C", 0.8333, 0.0, 0.431], ["C", 0.6667, 0.1667, 0.431], ["C", 0.8333, 0.5, 0.431], ["C", 0.0, 0.8333, 0.431], ["C", 0.0, 0.3333, 0.431], ["Si", 0.1667, 0.6667, 0.3936], ["Si", 0.3333, 0.0, 0.3936], ["Si", 0.1667, 0.1667, 0.3936], ["Si", 0.3333, 0.5, 0.3936], ["Si", 0.5, 0.8333, 0.3936], ["Si", 0.5, 0.3333, 0.3936], ["Si", 0.6667, 0.6667, 0.3936], ["Si", 0.8333, 0.0, 0.3936], ["Si", 0.6667, 0.1667, 0.3936], ["Si", 0.8333, 0.5, 0.3936], ["Si", 0.0, 0.8333, 0.3936], ["Si", 0.0, 0.3333, 0.3936], ["C", 1.0, 0.5, 0.3812], ["C", 0.1667, 0.8333, 0.3812], ["C", 0.0, 0.0, 0.3812], ["C", 0.1667, 0.3333, 0.3812], ["C", 0.3333, 0.6667, 0.3812], ["C", 0.3333, 0.1667, 0.3812], ["C", 0.5, 0.5, 0.3812], ["C", 0.6667, 0.8333, 0.3812], ["C", 0.5, 1.0, 0.3812], ["C", 0.6667, 0.3333, 0.3812], ["C", 0.8333, 0.6667, 0.3812], ["C", 0.8333, 0.1667, 0.3812], ["Si", 1.0, 0.5, 0.3437], ["Si", 0.1667, 0.8333, 0.3437], ["Si", 0.0, 0.0, 0.3437], ["Si", 0.1667, 0.3333, 0.3437], ["Si", 0.3333, 0.6667, 0.3437], ["Si", 0.3333, 0.1667, 0.3437], ["Si", 0.5, 0.5, 0.3437], ["Si", 0.6667, 0.8333, 0.3437], ["Si", 0.5, 1.0, 0.3437], ["Si", 0.6667, 0.3333, 0.3437], ["Si", 0.8333, 0.6667, 0.3437], ["Si", 0.8333, 0.1667, 0.3437], ["C", 0.1667, 0.6667, 0.3312], ["C", 0.3333, 0.0, 0.3312], ["C", 0.1667, 0.1667, 0.3312], ["C", 0.3333, 0.5, 0.3312], ["C", 0.5, 0.8333, 0.3312], ["C", 0.5, 0.3333, 0.3312], ["C", 0.6667, 0.6667, 0.3312], ["C", 0.8333, 0.0, 0.3312], ["C", 0.6667, 0.1667, 0.3312], ["C", 0.8333, 0.5, 0.3312], ["C", 0.0, 0.8333, 0.3312], ["C", 0.0, 0.3333, 0.3312], ["H", 0.1667, 0.6667, 0.31], ["H", 0.3333, 0.0, 0.31], ["H", 0.1667, 0.1667, 0.31], ["H", 0.3333, 0.5, 0.31], ["H", 0.5, 0.8333, 0.31], ["H", 0.5, 0.3333, 0.31], ["H", 0.6667, 0.6667, 0.31], ["H", 0.8333, 0.0, 0.31], ["H", 0.6667, 0.1667, 0.31], ["H", 0.8333, 0.5, 0.31], ["H", 0.0, 0.8333, 0.31], ["H", 0.0, 0.3333, 0.31], ["Si", 0.998, 0.5027, 0.0005], ["Si", 0.163, 0.8373, 0.0001], ["Si", 0.9909, 0.9938, 0.0035], ["Si", 0.1653, 0.3369, 0.0076], ["Si", 0.3284, 0.6714, 0.9992], ["Si", 0.327, 0.1701, 0.999], ["Si", 0.5017, 0.4992, 0.9983], ["Si", 0.665, 0.8342, 0.9976], ["Si", 0.4923, 0.0034, 0.9976], ["Si", 0.6689, 0.3312, 0.9982], ["Si", 0.8303, 0.6635, 0.9993], ["Si", 0.834, 0.1659, 0.9977], ["C", 0.1641, 0.6695, 0.0126], ["C", 0.3287, 0.0035, 0.0121], ["C", 0.1614, 0.166, 0.0134], ["C", 0.3345, 0.5043, 0.0118], ["C", 0.498, 0.836, 0.0106], ["C", 0.4984, 0.332, 0.0112], ["C", 0.6646, 0.6676, 0.0115], ["C", 0.8277, 0.0001, 0.0127], ["C", 0.6659, 0.1641, 0.011], ["C", 0.8308, 0.4988, 0.0125], ["C", 0.9961, 0.8302, 0.0134], ["C", 0.9958, 0.3341, 0.0126], ["Si", 0.1663, 0.6681, 0.0497], ["Si", 0.3332, 0.0012, 0.0494], ["Si", 0.1662, 0.1663, 0.051], ["Si", 0.3348, 0.5018, 0.0502], ["Si", 0.4999, 0.8343, 0.0487], ["Si", 0.5008, 0.3327, 0.049], ["Si", 0.6665, 0.6667, 0.049], ["Si", 0.8304, 0.9993, 0.0498], ["Si", 0.6664, 0.1653, 0.0488], ["Si", 0.8327, 0.5001, 0.0496], ["Si", 0.9989, 0.8317, 0.0502], ["Si", 0.998, 0.3328, 0.0506], ["C", 0.1667, 0.5, 0.0623], ["C", 0.3333, 0.8333, 0.0623], ["C", 0.1667, 1.0, 0.0623], ["C", 0.3333, 0.3333, 0.0623], ["C", 0.5, 0.6667, 0.0623], ["C", 0.5, 0.1667, 0.0623], ["C", 0.6667, 0.5, 0.0623], ["C", 0.8333, 0.8333, 0.0623], ["C", 0.6667, 1.0, 0.0623], ["C", 0.8333, 0.3333, 0.0623], ["C", 0.0, 0.6667, 0.0623], ["C", 0.0, 0.1667, 0.0623], ["Si", 0.1667, 0.5, 0.0998], ["Si", 0.3333, 0.8333, 0.0998], ["Si", 0.1667, 1.0, 0.0998], ["Si", 0.3333, 0.3333, 0.0998], ["Si", 0.5, 0.6667, 0.0998], ["Si", 0.5, 0.1667, 0.0998], ["Si", 0.6667, 0.5, 0.0998], ["Si", 0.8333, 0.8333, 0.0998], ["Si", 0.6667, 1.0, 0.0998], ["Si", 0.8333, 0.3333, 0.0998], ["Si", 0.0, 0.6667, 0.0998], ["Si", 0.0, 0.1667, 0.0998], ["C", 0.1667, 0.6667, 0.1124], ["C", 0.3333, 0.0, 0.1124], ["C", 0.1667, 0.1667, 0.1124], ["C", 0.3333, 0.5, 0.1124], ["C", 0.5, 0.8333, 0.1124], ["C", 0.5, 0.3333, 0.1124], ["C", 0.6667, 0.6667, 0.1124], ["C", 0.8333, 0.0, 0.1124], ["C", 0.6667, 0.1667, 0.1124], ["C", 0.8333, 0.5, 0.1124], ["C", 0.0, 0.8333, 0.1124], ["C", 0.0, 0.3333, 0.1124], ["Si", 0.1667, 0.6667, 0.1498], ["Si", 0.3333, 0.0, 0.1498], ["Si", 0.1667, 0.1667, 0.1498], ["Si", 0.3333, 0.5, 0.1498], ["Si", 0.5, 0.8333, 0.1498], ["Si", 0.5, 0.3333, 0.1498], ["Si", 0.6667, 0.6667, 0.1498], ["Si", 0.8333, 0.0, 0.1498], ["Si", 0.6667, 0.1667, 0.1498], ["Si", 0.8333, 0.5, 0.1498], ["Si", 0.0, 0.8333, 0.1498], ["Si", 0.0, 0.3333, 0.1498], ["C", 1.0, 0.5, 0.1621], ["C", 0.1667, 0.8333, 0.1621], ["C", 0.0, 0.0, 0.1621], ["C", 0.1667, 0.3333, 0.1621], ["C", 0.3333, 0.6667, 0.1621], ["C", 0.3333, 0.1667, 0.1621], ["C", 0.5, 0.5, 0.1621], ["C", 0.6667, 0.8333, 0.1621], ["C", 0.5, 1.0, 0.1621], ["C", 0.6667, 0.3333, 0.1621], ["C", 0.8333, 0.6667, 0.1621], ["C", 0.8333, 0.1667, 0.1621], ["Si", 1.0, 0.5, 0.1997], ["Si", 0.1667, 0.8333, 0.1997], ["Si", 0.0, 0.0, 0.1997], ["Si", 0.1667, 0.3333, 0.1997], ["Si", 0.3333, 0.6667, 0.1997], ["Si", 0.3333, 0.1667, 0.1997], ["Si", 0.5, 0.5, 0.1997], ["Si", 0.6667, 0.8333, 0.1997], ["Si", 0.5, 1.0, 0.1997], ["Si", 0.6667, 0.3333, 0.1997], ["Si", 0.8333, 0.6667, 0.1997], ["Si", 0.8333, 0.1667, 0.1997], ["C", 0.1667, 0.6667, 0.2122], ["C", 0.3333, 0.0, 0.2122], ["C", 0.1667, 0.1667, 0.2122], ["C", 0.3333, 0.5, 0.2122], ["C", 0.5, 0.8333, 0.2122], ["C", 0.5, 0.3333, 0.2122], ["C", 0.6667, 0.6667, 0.2122], ["C", 0.8333, 0.0, 0.2122], ["C", 0.6667, 0.1667, 0.2122], ["C", 0.8333, 0.5, 0.2122], ["C", 0.0, 0.8333, 0.2122], ["C", 0.0, 0.3333, 0.2122], ["H", 0.1667, 0.6667, 0.2334], ["H", 0.3333, 0.0, 0.2334], ["H", 0.1667, 0.1667, 0.2334], ["H", 0.3333, 0.5, 0.2334], ["H", 0.5, 0.8333, 0.2334], ["H", 0.5, 0.3333, 0.2334], ["H", 0.6667, 0.6667, 0.2334], ["H", 0.8333, 0.0, 0.2334], ["H", 0.6667, 0.1667, 0.2334], ["H", 0.8333, 0.5, 0.2334], ["H", 0.0, 0.8333, 0.2334], ["H", 0.0, 0.3333, 0.2334], ["O", 0.8571, 0.215, 0.8002], ["O", 0.2948, 0.8435, 0.9167], ["O", 0.3466, 0.6036, 0.8844], ["Ba", 0.6125, 0.0753, 0.7356], ["In", 0.3249, 0.9519, 0.5972], ["In", 0.4943, 0.6708, 0.6005], ["O", 0.7195, 0.1627, 0.6742], ["O", 0.1539, 0.3377, 0.8324], ["Ba", 0.4583, 0.6349, 0.9336], ["Ba", 0.2249, 0.6859, 0.6661], ["In", 0.8505, 0.8369, 0.6029], ["O", 0.7822, 0.7382, 0.7395], ["O", 0.3152, 0.6689, 0.967], ["O", 0.3559, 0.9516, 0.6359], ["O", 0.4944, 0.5034, 0.576], ["O", 0.4819, 0.4115, 0.8642], ["O", 0.1065, 0.1419, 0.7787], ["O", 0.3276, 0.6655, 0.5758], ["O", 0.0664, 0.4082, 0.6919], ["Ba", 0.4882, 0.1902, 0.6633], ["Ba", 0.1032, 0.5598, 0.8221], ["O", 0.201, 0.7881, 0.8501], ["O", 0.6718, 0.336, 0.577], ["Ba", 0.9285, 0.1059, 0.6801], ["Ba", 0.2643, 0.9914, 0.796], ["Ba", 0.732, 0.1683, 0.6136], ["O", 0.9346, 0.7271, 0.6293], ["O", 0.4926, 0.4918, 0.9666], ["O", 0.6072, 0.6846, 0.8159], ["O", 0.869, 0.1776, 0.9653], ["O", 0.8658, 0.0628, 0.7284], ["In", 0.9191, 0.3648, 0.9352], ["Ba", 0.2251, 0.3222, 0.8809], ["In", 0.3424, 0.7933, 0.878], ["Ba", 0.9655, 0.6549, 0.7297], ["O", 0.9983, 0.5078, 0.5744], ["O", 0.5534, 0.9403, 0.8682], ["O", 0.4505, 0.1596, 0.7134], ["In", 0.8746, 0.54, 0.6053], ["In", 0.0819, 0.1681, 0.9485], ["Ba", 0.618, 0.9737, 0.8156], ["In", 0.8521, 0.3631, 0.6915], ["O", 0.6735, 0.838, 0.9649], ["O", 0.1529, 0.8218, 0.5756], ["O", 0.8335, 0.8304, 0.6742], ["O", 0.1292, 0.5943, 0.7684], ["O", 0.9554, 0.9682, 0.8387], ["In", 0.147, 0.4916, 0.5992], ["In", 0.8587, 0.8272, 0.9439], ["O", 0.1885, 0.0934, 0.6798], ["O", 0.1064, 0.3372, 0.9277], ["Ba", 0.6233, 0.7786, 0.705], ["O", 0.7822, 0.5074, 0.686], ["O", 0.068, 0.9934, 0.923], ["O", 0.4185, 0.1678, 0.911], ["O", 0.8339, 0.6588, 0.9672], ["In", 0.6321, 0.682, 0.7722], ["In", 0.0012, 0.1486, 0.8134], ["O", 0.0131, 0.5003, 0.9686], ["Ba", 0.63, 0.423, 0.9294], ["O", 0.671, 0.8324, 0.5768], ["O", 0.9778, 0.4413, 0.6257], ["O", 0.6618, 0.7185, 0.6258], ["In", 0.0416, 0.8998, 0.6583], ["In", 0.2926, 0.0238, 0.9392], ["Ba", 0.0171, 0.7911, 0.8853], ["O", 0.5836, 0.4679, 0.7736], ["O", 0.5005, 0.1863, 0.8159], ["O", 0.8887, 0.6186, 0.8198], ["In", 0.5122, 0.3529, 0.599], ["In", 0.2481, 0.979, 0.7107], ["In", 0.1518, 0.6805, 0.944], ["O", 0.3332, 0.1541, 0.5768], ["O", 0.8118, 0.8923, 0.7858], ["O", 0.802, 0.3512, 0.734], ["Ba", 0.5713, 0.4238, 0.7245], ["O", 0.1588, 0.8449, 0.9675], ["O", 0.8561, 0.1705, 0.5759], ["O", 0.2908, 0.1745, 0.9672], ["O", 0.4418, 0.9185, 0.7766], ["O", 0.9915, 0.5766, 0.9163], ["O", 0.3539, 0.8342, 0.7148], ["O", 0.336, 0.2667, 0.6245], ["O", 0.4704, 0.0088, 0.966], ["Ba", 0.7367, 0.3753, 0.7932], ["O", 0.1035, 0.8001, 0.6868], ["O", 0.5256, 0.5348, 0.6799], ["O", 0.4654, 0.6549, 0.7473], ["O", 0.9975, 0.0275, 0.6281], ["Ba", 0.0315, 0.3258, 0.7518], ["O", 0.7512, 0.269, 0.9094], ["In", 0.1536, 0.1577, 0.6], ["Ba", 0.5989, 0.6849, 0.8674], ["Ba", 0.2797, 0.3795, 0.6645], ["In", 0.7228, 0.6144, 0.6569], ["O", 0.987, 0.9881, 0.9714], ["Ba", 0.4123, 0.3879, 0.8149], ["In", 0.8421, 0.7799, 0.8172], ["O", 0.8282, 0.6623, 0.5765], ["O", 0.511, 0.0064, 0.5767], ["O", 0.0034, 0.992, 0.5753], ["O", 0.6903, 0.3275, 0.9669], ["O", 0.3159, 0.5694, 0.6266], ["O", 0.1705, 0.3329, 0.5768], ["Ba", 0.5576, 0.2123, 0.8687], ["Ba", 0.6198, 0.026, 0.9274], ["O", 0.1256, 0.9253, 0.7454], ["In", 0.3275, 0.7379, 0.7525], ["In", 0.9514, 0.9639, 0.7526], ["O", 0.7404, 0.7247, 0.9111], ["O", 0.6739, 0.4282, 0.6281]]}, "definitions": "The barrier for holes is the channel's valence edge less the insulator's, and that for electrons is the insulator's conduction edge less the channel's. By our own rule, the glass's valence edge passes over one filled level for every 20 anions, which in oxides usually puts it 0.2 to 0.7 eV under the highest, and with nitrogen can put it further. Its conduction edge passes over up to as many empty levels that are spread over fewer than ten atoms.", "notes_on_the_results": {"known_limit": "Against 12 measured cases on GaN and SiC, ten of this method's conduction edges were within about 0.8 eV, as often high as low. MgO's was about 3 eV too low, and that of an oxide of Al and Ti 1.5 eV too high. So a change in the barrier for electrons between insulators was no better than predicting none. "}, "run_times": ["r²SCAN and HSE06 on the channel's crystal (8 atoms): 8 s on 16 vCPUs (Intel Xeon).", "melt, quench and vibrations of the glass with PET-MAD, 6 runs (99 atoms): 1,519 to 2,910 s each on 4 vCPUs (AMD EPYC).", "r²SCAN relaxation of the glass in the DFT code, 6 runs (99 atoms): 321 to 1,071 s each on 16 vCPUs (AMD EPYC, Intel Xeon).", "levels of the glass in the DFT code, once with HSE06 and twice with dielectric-dependent PBE0, 6 runs (99 atoms): 305 to 490 s each on 16 vCPUs (AMD EPYC).", "melt and quench of the insulator on the channel with PET-MAD, 10 runs (279 atoms): 739 to 1,458 s each on 16 vCPUs (AMD EPYC, Intel Xeon).", "r²SCAN relaxation of the stack in the DFT code, 10 runs (375 atoms): 306 to 617 s each on 16 vCPUs (AMD EPYC, Intel Xeon)."]}